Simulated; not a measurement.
{"formula": "Cu3Ag", "space_group": "C2/m", "property": "optical response and colour of a metal", "method": {"name": "r²SCAN", "program": "dft", "known_error": "In our tests on 21 metals, its reflectance near 633 nm missed the measured one by 4 percentage points in the median, but by 19 to 28 in copper, TiN and AuAl₂, and in an earlier test by 38 in VN."}, "notes": ["The spectrum is that of independent particles, without local fields or spin–orbit coupling. The free electrons' damping isn't calculated, but taken as 0.1 eV. The transitions between bands are smeared by 0.1 eV, and their lifetimes, which would smooth peaks and dips, are left out.", "A reflectance is a flat surface's at normal incidence, and the colour is that of its mirror reflection in daylight. They and ε are means over polarisations. The film is free-standing and has that mean ε, and the sunlight is AM1.5G. The sphere is far smaller than the wavelength, and a value for a range is a mean over photon energy.", "r²SCAN puts the filled d bands of Cu and Ag too high, so any transitions from them begin too low, in a true metal by some tenths of an eV.", "The lowest plasmon is taken as the first energy at which ε₁ rises through zero with an ε₂ under 2, or under 5 if that zero is sharp."], "caution": "The crystal's structure or ground state is in some doubt; see the notes after the results.", "values": {"unscreened_plasma_energy_of_free_electrons_eV": 8.46, "least_unscreened_plasma_energy_over_polarisations_eV": 8.41, "polarisation_of_plasmon_and_onset": "none, as they are those of the mean ε", "lowest_plasmon_eV": null, "interband_onset_eV": null, "reflectance_percent": {"450 nm": 56, "550 nm": 67, "633 nm": 76, "650 nm": 79}, "permittivity_at_633_nm": {"ε1": -11, "ε2": 6.3}, "interband_ε2": {"0.5 eV": 30, "0.75 eV": 7.3, "1 eV": 2.8, "1.25 eV": 1.4, "1.5 eV": 0.89, "2 eV": 5.8, "3 eV": 6.2, "5 eV": 5.2}, "plasmonic_quality_−ε1/ε2_at_633_nm": 1.7, "colour_CIELAB": {"L*": 86, "a*": 2, "b*": 10, "C*": 10}, "sunlight_absorbed_by_an_opaque_piece_percent": 19, "daylight_through_a_10_nm_film_percent": 44, "width_of_hyperbolic_range_eV": 0.0, "absorption_of_a_small_sphere_in_water_um2_per_um3": {"400 to 700 nm": 31, "700 to 1350 nm": 0.93}, "mean_interband_ε2_from_800_to_2500_nm": 5.6}, "structure": {"cell": {"a": 17.154, "b": 2.679, "c": 4.536, "beta": 93.61}, "sites": [["Cu", "4i", 0.054, 0, 0.1942], ["Cu", "4i", 0.1857, 0, 0.564], ["Cu", "4i", 0.4381, 0, 0.3256], ["Ag", "4i", 0.319, 0, 0.9313]], "relaxed_in": "r²SCAN", "starting_structure": "a calculated one from the Open Quantum Materials Database"}, "ground_state": {"method": "r²SCAN", "program": "dft", "energy_above_hull_meV_per_atom": 103, "magnetic_order": "none"}, "notes_on_the_results": {"notes": ["The free electrons' plasma energy is 8.46 eV (8.5 at 42° from c, 8.5 along b and 8.4 at 39° from a). The mean ε₁ first rises through zero at 8.75 eV, but with an ε₂ of 2.1 that is too damped to count as a plasmon. With such a loss a zero counts only if its width is under a fifth of its energy, and this one's width is 8.25 eV. The mean ε has no plasmon up to 22 eV.", "Up to 8 eV, the mean ε₂ of the transitions between bands has a local peak of 6.8 at 4.4 eV. It is already over 1 at 0.3 eV, the lowest energy that is looked at, so no onset is given.", "The absorption of a small sphere of it in water has no strong, clear peak between 0.5 and 5 eV, but rises to 98 μm² per μm³ by 5 eV. The sphere's plasmon needs ε₁ near −3.5 and a small ε₂.", "The remaining notes are on the crystal's structure and ground state.", "Another structure of this formula, one from OQMD in space group P4/nmm, lies 45 meV per atom below the crystal."]}, "run_times": {"this_property": ["r²SCAN single point with independent-particle optics (8 atoms, 640 k-points, 320-point k-mesh for the optics, 113 bands, k·p interpolation between the k-points): 3.4 min on 4 vCPUs (Intel Xeon)."]}}